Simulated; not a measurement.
{"formula": "Hg3Ga2I2", "space_group": "P2/m", "property": "relaxed structure and formation energy", "method": {"name": "r²SCAN+rVV10", "program": "dft"}, "notes": ["The values with spin–orbit coupling rest on a further run, with no atom moved. All the others leave it out.", "The hull is built from a list of measured and predicted phases of these elements, in the same method. Most of those were relaxed by a learned potential and then loosely by DFT, which in a few left the potential's cell as it was.", "The states at the Fermi level are averaged over about 0.1 eV.", "A label such as Hg1 counts that element's sites, in the structure's order.", "The formation energy is relative to solid Hg, α-Ga and solid I₂.", "Our list of phases has no other structure of this formula, so none was compared."], "caution": "Some of these results are doubtful; see the notes after them.", "values": {"formation_energy_eV_per_atom": -0.098, "energy_above_hull_meV_per_atom": 115, "cohesive_energy_eV_per_atom": 1.7, "band_gap_eV": 0.0, "states_at_fermi_level_per_eV_per_atom": 0.21, "unenhanced_sommerfeld_coefficient_mJ_per_K2_per_mol_of_atoms": 0.49, "density_g_per_cm3": 7.46, "volume_Å3_per_atom": 31.65, "magnetic_order": "none", "formation_energy_with_spin_orbit_eV_per_atom": -0.097, "band_gap_with_spin_orbit_eV": 0.0, "states_at_fermi_level_with_spin_orbit_per_eV_per_atom": 0.19, "dimensions_of_bonding": 3, "is_polar": false, "nearest_neighbours_Å": {"Hg–Ga": 2.61, "Ga–I": 2.83}, "neighbours": {"Hg1": "2 Ga at 2.61 Å (180° apart)", "Hg2": "1 Ga at 2.64 Å and 2 Hg at 2.75 and 3.12 Å", "Ga": "2 Hg at 2.61 and 2.64 Å and 2 I at 2.83 Å [2 more I at 3.77 Å]", "I": "2 Ga at 2.83 Å (90° apart)"}, "shortest_distances_of_other_pairs_Å": {"Ga–Ga": 3.99}, "lowest_mixture_of_other_formulas": [{"formula": "GaI2", "space_group": "C2/m", "share_of_atoms": 0.429, "formation_energy_eV_per_atom": -0.499, "structure_is_by_analogy": true}, {"formula": "Hg", "share_of_atoms": 0.429}, {"formula": "Ga", "share_of_atoms": 0.143}], "energy_above_that_mixture_meV_per_atom": 115}, "structure": {"cell": {"a": 5.196, "b": 3.988, "c": 10.892, "beta": 101}, "sites": [["Hg", "1a", 0, 0, 0], ["Hg", "2m", 0.245, 0, 0.4363], ["Ga", "2m", -0.1025, 0, 0.2256], ["I", "2n", 0.4935, 0.5, 0.7909]], "relaxed_in": "r²SCAN+rVV10", "before_relaxation": {"source": "a calculated one from the Alexandria database", "space_group": "P2/m", "cell": {"a": 4.486, "b": 4.505, "c": 13.713, "beta": 98.71}, "sites": [["Hg", "1a", 0, 0, 0], ["Hg", "2m", 0.2201, 0, 0.4169], ["Ga", "2m", 0.0622, 0, 0.2078], ["I", "2n", 0.4229, 0.5, 0.7882]]}}, "notes_on_the_results": {"notes": ["DFT reaches this structure both by itself and after a learned potential has taken the relaxation's first steps. No distortion of lower symmetry was looked for, except any that an order of spins or orbitals brings, so the crystal may be unstable against one.", "The crystal's relaxation moved far from the starting structure.", "The GaI₂ in the mixture lies 15 meV per atom below a measured form, which is in space group R3c (COD 1537330).", "No lower state came from starting with parallel spins.", "Its electrons could fill whole bands, but these overlap the next by at least 0.82 eV."], "on_the_method": {"known_error": "On compounds with a large volume per atom in our tests, it missed measured formation enthalpies by 0.06 eV per atom and volumes by 1.7% on average. Its competing phases and elements may have used any of our builds. Put on one zero, their energies agreed within 0.13 meV per atom in nine of ten, but about one magnetic run in fifty ended in another state."}}, "run_times": {"relaxation_and_ground_state": ["The learned potential PET-MAD, first guess at the structure, which DFT may not use (7 atoms): 9 s on 4 vCPUs (AMD EPYC).", "r²SCAN+rVV10 single point, 3 runs (7 atoms): from 13 s (144 k-points, light settings) to 22 s (40 k-points, spin-polarised) on 4 vCPUs (Intel Xeon), summing to 54 s.", "r²SCAN+rVV10 single point, 2 runs (7 atoms, 144 k-points, spin-polarised, light settings): 5 to 9 s each on 16 vCPUs (Intel Xeon).", "r²SCAN+rVV10 relaxation, 6 runs (7 atoms): from 11 s (80 k-points, 5 steps) to 52 s (420 k-points, 12 steps) on 16 vCPUs (Intel Xeon), summing to 2.4 min.", "r²SCAN+rVV10 relaxation (7 atoms, 40 k-points, 9 steps): 30 s on 4 vCPUs (Intel Xeon).", "r²SCAN+rVV10 single point with band energies (7 atoms, 210 k-points, bands at 306 k-points): 20 s on 16 vCPUs (Intel Xeon).", "r²SCAN+rVV10 single point with density of states (7 atoms, 96 k-points, 768-point k-mesh for the density of states): 12 s on 16 vCPUs (Intel Xeon).", "r²SCAN+rVV10+SOC single point with density of states (7 atoms, 96 k-points, 768-point k-mesh for the density of states): 42 s on 16 vCPUs (Intel Xeon).", "Together these used 67 vCPU-minutes."]}}